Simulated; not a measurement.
{"title": "BCl₃(g) + H* → BCl₂* + HCl(g), at a surface Si atom that is rebonded to a step on H-covered Si(001)-2×1 with rebonded SB steps", "sort": "exchange with a surface group", "process": "epitaxy on Si from the vapour, or its doping, pretreatment or contamination", "equation": "BCl₃(g) + H* → BCl₂* + HCl(g)", "surface": "H-covered Si(001)-2×1 with rebonded SB steps: a strip of the top layer, three dimers long, that repeats every eight surface spacings. The steps cross its dimer rows, and the lower terrace's first atoms are bonded to their edges. Each dangling bond bears H. The site is a surface Si atom that is rebonded to a step. In the equation, * marks a group on the surface.", "molecules": ["boron trichloride"], "series": [{"series": "exchange with a surface group, as the face changes (reaction: BCl₃(g) + H* → BCl₂* + HCl(g); crystal: Si; cover of the other sites: H)", "what_changes": "the face", "here": "(001)-2×1 with rebonded SB steps, at a surface Si atom that is rebonded to a step"}, {"series": "exchange with a surface group, as the reaction changes (crystal: Si; face: (001)-2×1 with rebonded SB steps; cover of the other sites: H; at a surface Si atom that is rebonded to a step)", "what_changes": "the reaction", "here": "BCl₃(g) + H* → BCl₂* + HCl(g)"}], "method": {"slab": "The slab has 7 atomic layers, and was built at the bulk's r²SCAN+rVV10 lattice constants. Its lowest two layers are held, as is the underside's ending of H. The top's reconstruction and cover were chosen, and weren't tested against others. For this record DFT relaxed all but the 128 held atoms of the slab's 296 (Si₂₀₄H₉₂), in a periodic cell of 15.37 by 30.75 Å at 90° (4.73 nm²) that is 25 Å high.", "dft": "Plane-wave PAW DFT in our DFT code, with a cutoff of 510 eV (around which the plane waves fade out), the single k-point (0.25, 0.25), Gaussian smearing of 0.02 eV and a dipole correction. Each gas is one molecule in a box, at the same cutoff. Structures were converged on r²SCAN+rVV10's own forces, to 0.03 eV/Å unless a doubt says otherwise, by our optimiser, in which a learned potential only chooses the next point. Each energy is then a single point with a search for lower electronic states, magnetic ones included. The values in HSE06-D3(BJ), rev-vdW-DF2, RPBE and ωB97M-V are such single points on r²SCAN+rVV10's structures, and not those methods' own minima or saddles. RPBE has no dispersion term, so can put a state that dispersion binds, as it does a large adsorbed molecule, far too high.", "search": "Paths were searched with the potential PET-MAD (PET-MAD-S 1.6, learned from r²SCAN without spin), with D3(BJ) added. From 1 choice of reacting atoms it relaxed 97 poses with the bonds half made, tried to climb from 3 of them to saddles, and drove the bonds from 10 other starts, and found 5 paths, repeats included. 2 of the lowest paths were then tried in DFT. The record gives one that runs downhill from the gas if there is one, and otherwise the lowest, preferring those without side reactions. Each saddle has a negative curvature in DFT, and was followed down on both sides. A lower path, or another reaction altogether, may exist. Any barrier between the gas and the path's start wasn't searched for in DFT.", "clusters": "A value “on a cluster” is the slab's in ωB97M-V, plus the named method's less ωB97M-V's on H10BCl3Si4, which is cut from each structure around the reacting atoms, with H on its 9 cut bonds. A gas is its own cluster. Those runs are our DFT code's, all-electron and scalar-relativistic, with the functionals in x2c-TZVPPall with added diffuse functions, and with no counterpoise correction. CCSD(T) is on restricted Hartree–Fock orbitals, with a frozen core and frozen natural orbitals, in x2c-TZVPPall, and MP2 adds the step to x2c-QZVPPall with diffuse functions, without extrapolating. Whatever the cluster leaves out, such as most of a molecule's binding by dispersion, stays the hybrid's. As a test of the cut, the change from r²SCAN+rVV10 to ωB97M-V in the barrier differs by 0.02 eV between cluster and slab, or 1% of that value.", "zero_point_terms": "They are harmonic, from the vibrations of 9 atoms at and around the reacting bonds, with all the others held. Each is for r²SCAN+rVV10's own states, and needn't suit a method whose value is between others.", "warnings": "The optimiser's points go through the program's interface for dynamics, which can warn of a trajectory's energy whenever the search jumps to an unrelated structure. A real change of electronic state at a given structure shows against its single point, and is then listed as a doubt."}, "known_errors": ["This sort of step hasn't been checked against measurements. Where 17 of our saddles' energies from the gas were set against experiments, mostly for small molecules on silicon and metals, r²SCAN+rVV10 was off by 0.38 eV on average (70% of their mean size), and too low in 16. On the same structures the error was 0.30 eV (55%) in rev-vdW-DF2, 0.28 eV (51%) in RPBE.", "In 94 random steps of this kind, a second search with two to four times the tries found a path more than 0.1 eV lower, or one with no barrier, in 6, where barriers averaged 1.0 eV. Six slower ones hadn't ended, and neither search can find a mechanism that wasn't among its routes.", "On our structures, mostly of non-metals, VASP's single points repeated 133 of r²SCAN+rVV10's barriers to 0.008 eV on average (1% of their mean size), and 159 reaction energies to 0.012 eV (1%). A finer k-mesh moved such values by under 0.01 eV on average (under 1%), and by 0.17 eV at most.", "Energies are electronic ones, extrapolated to no smearing, with no zero-point, thermal or entropy terms and no spin–orbit coupling. They hold for this slab and coverage, and the slab's size wasn't varied for this case."], "reacting_bonds": {"site_and_mechanism": "the two bonds swap partners", "bonds_to_form": ["B297–Si23", "Cl298–H295"], "bonds_to_break": ["Si23–H295"], "bonds_free_to_break_or_stay": ["B297–Cl298"]}, "outcome": "One saddle was found on the path.", "values": [{"quantity": "barrier", "definition": "The energy of the saddle less that of the adsorbed complex. The path itself starts 0.08 eV above the latter, and no barrier between those two was calculated.", "eV": {"r²SCAN+rVV10": 1.39, "CCSD(T) on a cluster": 1.69, "HSE06-D3(BJ)": 1.41, "rev-vdW-DF2": 1.31, "RPBE": 1.55, "ωB97M-V": 1.72}, "agreement": "The slab's 4 methods with dispersion span 0.41 eV, or 29% of r²SCAN+rVV10's value.", "zero_point_term_to_add_eV": {"r²SCAN+rVV10": -0.08}}, {"quantity": "saddle's energy from the gas", "definition": "The energy of the saddle less that of the reactants apart. It's negative where the saddle lies below the gas's level.", "eV": {"r²SCAN+rVV10": 1.1, "CCSD(T) on a cluster": 1.33, "HSE06-D3(BJ)": 1.02, "rev-vdW-DF2": 1.02, "RPBE": 1.81, "ωB97M-V": 1.35}, "agreement": "The slab's 4 methods with dispersion agree on the sign, and span 0.33 eV, or 30% of r²SCAN+rVV10's value. RPBE, without dispersion, has the same sign as r²SCAN+rVV10.", "zero_point_term_to_add_eV": {"r²SCAN+rVV10": -0.06}}, {"quantity": "reverse barrier", "definition": "The energy of the saddle less that of the path's end.", "eV": {"r²SCAN+rVV10": 0.67, "CCSD(T) on a cluster": 0.98, "HSE06-D3(BJ)": 0.76, "rev-vdW-DF2": 0.62, "RPBE": 0.62, "ωB97M-V": 0.98}, "agreement": "The slab's 4 methods with dispersion span 0.36 eV, or 54% of r²SCAN+rVV10's value.", "zero_point_term_to_add_eV": {"r²SCAN+rVV10": -0.05}}, {"quantity": "largest rise", "definition": "Each method's own largest rise from one state to a later one, between the reactants and the products, among the states that it calculated. In r²SCAN+rVV10 it's from the adsorbed complex to the saddle.", "eV": {"r²SCAN+rVV10": 1.39, "CCSD(T) on a cluster": 1.69, "HSE06-D3(BJ)": 1.41, "rev-vdW-DF2": 1.31, "RPBE": 1.81, "ωB97M-V": 1.72}, "agreement": "The slab's 4 methods with dispersion span 0.41 eV, or 29% of r²SCAN+rVV10's value.", "zero_point_term_to_add_eV": {"r²SCAN+rVV10": -0.08}}, {"quantity": "adsorption energy", "definition": "The energy of the adsorbed complex less that of the reactants apart. It's negative where the gas binds, before it reacts. Only places near the reacting sites were searched.", "eV": {"r²SCAN+rVV10": -0.29, "CCSD(T) on a cluster": -0.36, "HSE06-D3(BJ)": -0.4, "rev-vdW-DF2": -0.29, "RPBE": 0.26, "ωB97M-V": -0.37}, "agreement": "The slab's 4 methods with dispersion agree on the sign, and span 0.11 eV, or 38% of r²SCAN+rVV10's value. RPBE, without dispersion, has the opposite sign to r²SCAN+rVV10.", "zero_point_term_to_add_eV": {"r²SCAN+rVV10": 0.01}}, {"quantity": "reaction energy", "definition": "The energy of the products apart less that of the reactants apart. It's negative where the step releases energy. The surface after was relaxed from this path's end, and may not be in its lowest form.", "eV": {"r²SCAN+rVV10": 0.69, "CCSD(T) on a cluster": 0.61, "HSE06-D3(BJ)": 0.54, "rev-vdW-DF2": 0.63, "RPBE": 0.93, "ωB97M-V": 0.66}, "agreement": "The slab's 4 methods with dispersion agree on the sign, and span 0.15 eV, or 22% of r²SCAN+rVV10's value. RPBE, without dispersion, has the same sign as r²SCAN+rVV10.", "zero_point_term_to_add_eV": {"r²SCAN+rVV10": -0.05}}, {"quantity": "reaction energy to the lowest product found", "definition": "The same equation's energy, to the lowest product of a separate search over sites and conformers, which a learned potential proposed and DFT relaxed. No path to that product was calculated. This case's series take this value. In it Si23 is bonded to B297, Si54, Si55 and Si27; B297 is bonded to Cl299, Cl300 and Si23.", "eV": {"r²SCAN+rVV10": 0.57, "HSE06-D3(BJ)": 0.42, "rev-vdW-DF2": 0.51, "RPBE": 0.79, "ωB97M-V": 0.53}, "agreement": "The slab's 4 methods with dispersion agree on the sign, and span 0.15 eV, or 26% of r²SCAN+rVV10's value. RPBE, without dispersion, has the same sign as r²SCAN+rVV10."}, {"quantity": "reaction energy before anything leaves", "definition": "The energy of the path's end less that of the reactants apart.", "eV": {"r²SCAN+rVV10": 0.43, "CCSD(T) on a cluster": 0.35, "HSE06-D3(BJ)": 0.26, "rev-vdW-DF2": 0.39, "RPBE": 1.19, "ωB97M-V": 0.37}, "agreement": "The slab's 4 methods with dispersion agree on the sign, and span 0.17 eV, or 40% of r²SCAN+rVV10's value. RPBE, without dispersion, has the same sign as r²SCAN+rVV10.", "zero_point_term_to_add_eV": {"r²SCAN+rVV10": -0.01}}, {"quantity": "desorption energy of what leaves", "definition": "The energy of the products apart less that of the path's end. It includes the surface's relaxation afterwards, and no barrier to it was searched for.", "eV": {"r²SCAN+rVV10": 0.26, "CCSD(T) on a cluster": 0.26, "HSE06-D3(BJ)": 0.28, "rev-vdW-DF2": 0.24, "RPBE": -0.26, "ωB97M-V": 0.29}, "agreement": "The slab's 4 methods with dispersion agree on the sign, and span 0.05 eV, or 19% of r²SCAN+rVV10's value. RPBE, without dispersion, has the opposite sign to r²SCAN+rVV10.", "zero_point_term_to_add_eV": {"r²SCAN+rVV10": -0.04}}], "rate_constants": {"about": "log₁₀ of rates in s⁻¹ over one saddle at one site, by harmonic transition-state theory. Each takes its method's energies, and r²SCAN+rVV10's quantum vibrations of the atoms that the zero-point terms cover, with those under 50 cm⁻¹ raised to that. The spread is that of the methods with dispersion. It isn't the whole error, since tunnelling, other paths, anharmonic motion and the other atoms' entropy are left out. None is given where a barrier is too low for the theory, or from a molecule that the method binds by under 3kT. They haven't been checked against measurements, and aren't rates of growth or etching.", "tables": [{"of": "From the gas over the saddle. It's for a free site and an ideal gas at 1 Torr, and holds while adsorbed molecules mostly desorb again. None is given where they would mostly fill the site.", "rates": [{"celsius": 400, "log10_per_second": {"r²SCAN+rVV10": -6.2, "CCSD(T) on a cluster": -7.9, "HSE06-D3(BJ)": -5.6, "rev-vdW-DF2": -5.6, "RPBE": -11.5, "ωB97M-V": -8.1}, "spread_in_decades": 2.5}, {"celsius": 600, "log10_per_second": {"r²SCAN+rVV10": -4.2, "CCSD(T) on a cluster": -5.5, "HSE06-D3(BJ)": -3.7, "rev-vdW-DF2": -3.7, "RPBE": -8.3, "ωB97M-V": -5.6}, "spread_in_decades": 1.9}, {"celsius": 800, "log10_per_second": {"r²SCAN+rVV10": -2.9, "CCSD(T) on a cluster": -3.9, "HSE06-D3(BJ)": -2.5, "rev-vdW-DF2": -2.5, "RPBE": -6.2, "ωB97M-V": -4.0}, "spread_in_decades": 1.5}, {"celsius": 1000, "log10_per_second": {"r²SCAN+rVV10": -1.9, "CCSD(T) on a cluster": -2.8, "HSE06-D3(BJ)": -1.6, "rev-vdW-DF2": -1.6, "RPBE": -4.7, "ωB97M-V": -2.9}, "spread_in_decades": 1.3}]}, {"of": "From the adsorbed complex over the saddle. The molecule can desorb instead, so this doesn't rank gases by how readily they react.", "rates": [{"celsius": 400, "log10_per_second": {"r²SCAN+rVV10": 2.4, "CCSD(T) on a cluster": 0.2, "HSE06-D3(BJ)": 2.3, "rev-vdW-DF2": 3.1, "RPBE": null, "ωB97M-V": 0.0}, "spread_in_decades": 3.1}, {"celsius": 600, "log10_per_second": {"r²SCAN+rVV10": 4.7, "CCSD(T) on a cluster": 3.0, "HSE06-D3(BJ)": 4.6, "rev-vdW-DF2": 5.2, "RPBE": null, "ωB97M-V": 2.8}, "spread_in_decades": 2.4}, {"celsius": 800, "log10_per_second": {"r²SCAN+rVV10": null, "CCSD(T) on a cluster": 4.8, "HSE06-D3(BJ)": 6.1, "rev-vdW-DF2": null, "RPBE": null, "ωB97M-V": 4.6}}, {"celsius": 1000, "log10_per_second": {"r²SCAN+rVV10": null, "CCSD(T) on a cluster": 6.0, "HSE06-D3(BJ)": 7.1, "rev-vdW-DF2": null, "RPBE": null, "ωB97M-V": 5.9}}]}, {"of": "Backwards from the path's end over the saddle. The molecule can desorb instead, so this doesn't rank gases by how readily they react.", "rates": [{"celsius": 400, "log10_per_second": {"r²SCAN+rVV10": 6.9, "CCSD(T) on a cluster": 4.6, "HSE06-D3(BJ)": 6.3, "rev-vdW-DF2": 7.3, "RPBE": null, "ωB97M-V": 4.6}, "spread_in_decades": 2.7}, {"celsius": 600, "log10_per_second": {"r²SCAN+rVV10": null, "CCSD(T) on a cluster": null, "HSE06-D3(BJ)": 7.4, "rev-vdW-DF2": null, "RPBE": null, "ωB97M-V": 6.2}}]}]}, "states": {"about": "All of these are r²SCAN+rVV10's, unless a key names another method. An atom's number is its place in the cell, and a bonded neighbour is any atom within about 1.3 times the sum of the covalent radii, which at a saddle can be a mere contact. Energies count from the surface before the step, with any arriving gas far away. An imaginary wavenumber is from DFT's curvature along a direction that the optimiser's model gave, so its size is a lower limit. Stiff vibrations are the harmonic ones above 1300 cm⁻¹, of the atoms around the reacting bonds alone. Bader's charges are left out where their basins were doubtful, and on a slab with covalent bonds between like atoms, where their signs can mislead. Löwdin's are on another scale, and are too positive by the electrons that their orbitals miss, as their mean shows. A slab's gap and edges are those of the whole thin slab at its k-points, surface states and underside included, so they aren't the material's own. Those points omit Γ, so they can overstate even the slab's gap, and serve only to compare states. Where a molecule has no bound empty level, its LUMO is a state of its box. The dipole is the whole cell's, and is positive where its positive end is on top.", "in_order": [{"state": "the surface before the step", "is": "a minimum", "lengths_Å": {"Si23–H295": 1.49}, "stiff_vibrations_per_cm": [2156], "bonded_neighbours_Å": {"Si23": "H295 1.49, Si55 2.38, Si54 2.40, Si27 2.50", "H295": "Si23 1.49"}, "loewdin_charges_e": {"Si23": 0.17, "H295": -0.04, "mean of all atoms": 0.04}, "gap_eV": {"r²SCAN+rVV10": 1.42, "HSE06-D3(BJ)": 1.85}, "band_edges_from_the_vacuum_eV": {"r²SCAN+rVV10": {"highest_filled": -5.29, "lowest_empty": -3.87}, "HSE06-D3(BJ)": {"highest_filled": -5.52, "lowest_empty": -3.67}}, "dipole_e_Å": 0.47}, {"state": "the arriving gas", "is": "a molecule of BCl₃", "lengths_Å": {"B297–Cl298": 1.74}, "bonded_neighbours_Å": {"B297": "Cl298 1.74, Cl299 1.74, Cl300 1.74", "Cl298": "B297 1.74"}, "loewdin_charges_e": {"B297": 0.2, "Cl298": 0.01, "mean of all atoms": 0.06}, "homo_lumo_gap_eV": {"r²SCAN+rVV10": 5.6, "HSE06-D3(BJ)": 6.52}}, {"state": "the adsorbed complex", "is": "a minimum off the path, the lowest that was found with the gas whole, which may lie at another site", "energy_eV": -0.29, "lengths_Å": {"B297–Cl298": 1.74, "B297–H295": 2.5, "Cl298–H295": 3.01}, "stiff_vibrations_per_cm": [2167], "bonded_neighbours_Å": {"H295": "Si23 1.49", "B297": "Cl299 1.74, Cl298 1.74, Cl300 1.75", "Cl298": "B297 1.74"}, "loewdin_charges_e": {"H295": -0.07, "B297": 0.18, "Cl298": 0.01, "mean of all atoms": 0.04}, "gap_eV": {"r²SCAN+rVV10": 1.42, "HSE06-D3(BJ)": 1.85}, "dipole_e_Å": 0.47}, {"state": "the path's start", "is": "a minimum", "energy_eV": -0.21, "lengths_Å": {"B297–Si23": 2.91, "Cl298–H295": 2.45, "Si23–H295": 1.57, "B297–Cl298": 1.78}, "other_bonds_since_the_reactants": "H295–B297 formed"}, {"state": "the saddle", "is": "a saddle", "energy_eV": 1.1, "lengths_Å": {"B297–Si23": 2.15, "Cl298–H295": 1.6, "Si23–H295": 1.87, "B297–Cl298": 2.37}, "angles_deg": {"H295–Si23–B297": 40, "Cl298–B297–Si23": 100, "Si23–H295–Cl298": 175, "B297–Cl298–H295": 35}, "imaginary_wavenumber_per_cm": 636, "stiff_vibrations_per_cm": [1467], "bonded_neighbours_Å": {"Si23": "H295 1.87, B297 2.15, Si55 2.38, Si54 2.39, Si27 2.50", "H295": "B297 1.41, Cl298 1.60, Si23 1.87", "B297": "H295 1.41, Cl299 1.76, Cl300 1.76, Si23 2.15", "Cl298": "H295 1.60"}, "loewdin_charges_e": {"Si23": 0.22, "H295": 0.2, "B297": -0.01, "Cl298": -0.26, "mean of all atoms": 0.04}, "gap_eV": {"r²SCAN+rVV10": 1.42, "HSE06-D3(BJ)": 1.85}, "dipole_e_Å": 0.12}, {"state": "the path's end", "is": "a minimum", "energy_eV": 0.43, "lengths_Å": {"B297–Si23": 1.98, "Cl298–H295": 1.29, "Si23–H295": 3.5, "B297–Cl298": 3.69}, "stiff_vibrations_per_cm": [2820], "bonded_neighbours_Å": {"Si23": "B297 1.98, Si55 2.38, Si54 2.39, Si27 2.55", "H295": "Cl298 1.29", "B297": "Cl300 1.76, Cl299 1.78, Si23 1.98", "Cl298": "H295 1.29"}, "loewdin_charges_e": {"Si23": 0.19, "H295": 0.25, "B297": -0.05, "Cl298": -0.18, "mean of all atoms": 0.04}, "gap_eV": {"r²SCAN+rVV10": 1.43, "HSE06-D3(BJ)": 1.86}, "dipole_e_Å": 0.34}, {"state": "the surface after the step", "is": "a minimum", "lengths_Å": {"B297–Si23": 2.0}, "bonded_neighbours_Å": {"Si23": "B297 2.00, Si55 2.39, Si54 2.40, Si27 2.53", "B297": "Cl299 1.75, Cl300 1.75, Si23 2.00"}, "loewdin_charges_e": {"Si23": 0.17, "B297": -0.02, "mean of all atoms": 0.04}, "gap_eV": {"r²SCAN+rVV10": 1.42, "HSE06-D3(BJ)": 1.86}, "band_edges_from_the_vacuum_eV": {"r²SCAN+rVV10": {"highest_filled": -5.33, "lowest_empty": -3.91}, "HSE06-D3(BJ)": {"highest_filled": -5.57, "lowest_empty": -3.71}}, "dipole_e_Å": 0.36}, {"state": "the leaving gas", "is": "a molecule of HCl", "lengths_Å": {"Cl298–H295": 1.28}, "stiff_vibrations_per_cm": [2974], "bonded_neighbours_Å": {"H295": "Cl298 1.28", "Cl298": "H295 1.28"}, "loewdin_charges_e": {"H295": 0.28, "Cl298": -0.19, "mean of all atoms": 0.05}, "homo_lumo_gap_eV": {"r²SCAN+rVV10": 7.77, "HSE06-D3(BJ)": 8.29}}]}, "structures": {"about": "Positions in Å of the reacting groups and the atoms that hold them, with the vacuum along +z. The slab is periodic in its plane, so two bonded atoms may be printed a cell apart. The minima and saddles are r²SCAN+rVV10's.", "the path's start": "Si23 7.71 10.71 13.61; Si27 7.75 13.19 13.54; Si54 5.74 9.87 12.56; Si55 9.64 9.83 12.53; H295 7.72 10.26 15.11; B297 7.65 10.76 16.52; Cl298 7.57 9.16 17.29; Cl299 6.16 11.76 16.54; Cl300 9.20 11.67 16.68", "the saddle": "Si23 7.71 10.71 13.65; Si27 7.75 13.21 13.52; Si54 5.74 9.87 12.57; Si55 9.63 9.84 12.54; H295 7.69 9.52 15.09; B297 7.69 10.74 15.81; Cl298 7.64 8.41 16.25; Cl299 6.16 11.35 16.44; Cl300 9.20 11.31 16.51", "the path's end": "Si23 7.71 10.64 13.72; Si27 7.75 13.18 13.52; Si54 5.74 9.88 12.58; Si55 9.63 9.85 12.55; H295 5.67 9.00 16.04; B297 7.72 11.00 15.67; Cl298 5.93 7.78 15.72; Cl299 6.20 11.31 16.53; Cl300 9.20 11.28 16.57"}, "run_times": ["relaxations with the learned potential PET-MAD and D3(BJ) (296 atoms): 41 s on 8 vCPUs (AMD EPYC).", "search for the step's paths with the learned potential PET-MAD and D3(BJ) (300 atoms): 2,231 s on 16 vCPUs (Intel Xeon).", "r²SCAN+rVV10 relaxation in our DFT code, with the learned potential PET-MAD choosing the steps, 6 runs (296 to 300 atoms): 129 to 644 s each on 16 vCPUs (AMD EPYC, Intel Xeon).", "a run of our DFT code that needed more memory, 12 runs (296 to 300 atoms): 168 to 331 s each on 16 vCPUs (AMD EPYC, Intel Xeon, Intel Xeon 6975P-C).", "r²SCAN+rVV10 single point in our DFT code, with a search for lower electronic states, 9 runs (296 to 300 atoms): 166 to 391 s each on 32 vCPUs (AMD EPYC, AMD EPYC 9755, Intel Xeon 6975P-C).", "r²SCAN+rVV10 relaxation of a molecule in our DFT code, with the learned potential PET-MAD choosing the steps, 2 runs (2 to 4 atoms): 14 to 29 s each on 8 vCPUs (AMD EPYC).", "r²SCAN+rVV10 single point of a molecule in our DFT code, with a search for lower electronic states, 2 runs (2 to 4 atoms): 15 to 29 s each on 8 vCPUs (AMD EPYC, Intel Xeon).", "r²SCAN+rVV10 search for saddles and their ends in our DFT code, with the learned potential PET-MAD choosing the steps (300 atoms): 2,797 s on 16 vCPUs (Intel Xeon).", "search for the lowest product with the learned potential PET-MAD and D3(BJ) (300 atoms): 482 s on 16 vCPUs (Intel Xeon).", "rev-vdW-DF2 single point in our DFT code, with a search for lower electronic states, 2 runs (296 to 298 atoms): 148 to 181 s each on 32 vCPUs (AMD EPYC, Intel Xeon 6975P-C).", "RPBE single point in our DFT code, with a search for lower electronic states, 2 runs (296 to 298 atoms): 235 to 422 s each on 16 vCPUs (AMD EPYC, AMD EPYC 9755).", "HSE06-D3(BJ) single point in our DFT code, with a search for lower electronic states (298 atoms): 52 s on one H100.", "ωB97M-V single point in our DFT code, with a search for lower electronic states (298 atoms): 254 s on one H100.", "rev-vdW-DF2 single point of a molecule in our DFT code, with a search for lower electronic states, 2 runs (2 to 4 atoms): 17 to 28 s each on 8 vCPUs (AMD EPYC, Intel Xeon).", "RPBE single point of a molecule in our DFT code, with a search for lower electronic states, 2 runs (2 to 4 atoms): 6 to 9 s each on 8 vCPUs (AMD EPYC, Intel Xeon).", "HSE06-D3(BJ) single point of a molecule in our DFT code, with a search for lower electronic states, 2 runs (2 to 4 atoms): 21 to 22 s each on 8 vCPUs (AMD EPYC, Intel Xeon).", "ωB97M-V single point of a molecule in our DFT code, with a search for lower electronic states, 2 runs (2 to 4 atoms): 33 to 59 s each on 8 vCPUs (AMD EPYC, Intel Xeon).", "HSE06-D3(BJ) single point in our DFT code, with a search for lower electronic states (296 atoms): 47 s on one H200.", "ωB97M-V single point in our DFT code, with a search for lower electronic states (296 atoms): 210 s on one H200.", "rev-vdW-DF2 single points on 4 structures in our DFT code, with a search for lower electronic states (300 atoms): 613 s on 32 vCPUs (AMD EPYC).", "RPBE single points on 4 structures in our DFT code, with a search for lower electronic states (300 atoms): 1,059 s on 16 vCPUs (AMD EPYC).", "HSE06-D3(BJ) single points on 4 structures in our DFT code, with a search for lower electronic states (300 atoms): 199 s on one H200.", "ωB97M-V single points on 4 structures in our DFT code, with a search for lower electronic states (300 atoms): 879 s on one H200.", "r²SCAN+rVV10 force constants by finite differences in our DFT code, 5 runs (296 to 300 atoms): 1,443 to 2,966 s each on 16 vCPUs (AMD EPYC).", "r²SCAN+rVV10 force constants by finite differences in our DFT code, 2 runs (2 to 4 atoms): 25 to 60 s each on 8 vCPUs (AMD EPYC, Intel Xeon).", "single points of a molecule or a capped cluster in HSE06-D3(BJ), ωB97M-V, r²SCAN+rVV10, in a triple-zeta basis, in our DFT code, 7 runs (2 to 18 atoms): 5 to 19 s each on 8 vCPUs (AMD EPYC).", "CCSD(T) of a molecule or a capped cluster in a triple-zeta basis, with MP2 in a quadruple-zeta one, in our DFT code, 3 runs (2 to 14 atoms): 5 to 48 s each on 8 vCPUs (AMD EPYC).", "CCSD(T) of a molecule or a capped cluster in a triple-zeta basis, with MP2 in a quadruple-zeta one, in our DFT code, 4 runs (16 to 18 atoms): 62 to 123 s each on 16 vCPUs (AMD EPYC)."]}